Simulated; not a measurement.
{"formula": "Ba3BN3", "space_group": "P4/mmm", "property": "effective masses", "method": {"name": "r²SCAN without spin–orbit coupling or phonons, as the bare bands' conductivity masses, averaged over each edge's carriers at 300 K", "program": "The DFT code and BoltzTraP2 26.3.1", "known_error": "In our tests against HSE06 with spin–orbit coupling, r²SCAN's mean masses were 8% off for the electrons of 12 semiconductors and 13% off for the holes of nine, which were mostly too light."}, "notes": ["A carrier's mass is the harmonic mean over directions.", "The distance to the next band is the least at one k-point, among the states within 0.1 eV of the edge."], "structure": {"cell": {"a": 4.127, "c": 8.67}, "sites": [["Ba", "1a", 0, 0, 0], ["Ba", "2h", 0.5, 0.5, 0.29], ["B", "1b", 0, 0, 0.5], ["N", "1c", 0.5, 0.5, 0], ["N", "2g", 0, 0, 0.3439]], "relaxed_in": "r²SCAN", "starting_structure": "a calculated one from the Open Quantum Materials Database"}, "values": {"electron_mass_mₑ": 0.45, "electron_masses_by_direction_mₑ": {"in the ab plane": 0.33, "along c": 1.4}, "electron_density_of_states_mass_mₑ": 0.53, "effective_density_of_conduction_states_at_300_K_per_cm3": 9.6e+18, "conduction_bottom_at": "Γ", "distance_to_the_next_conduction_band_eV": 0.79, "hole_mass_mₑ": 0.83, "hole_masses_by_direction_mₑ": {"in the ab plane": 0.57, "along c": 14}, "hole_density_of_states_mass_mₑ": 2.3, "effective_density_of_valence_states_at_300_K_per_cm3": 9e+19, "valence_top_at": "Z", "distance_to_the_next_valence_band_eV": 0.0}, "ground_state": {"method": "r²SCAN", "program": "dft", "energy_above_hull_meV_per_atom": 8, "magnetic_order": "none"}, "notes_on_the_results": {"notes": ["Two bands meet at the valence top.", "The remaining notes are on the crystal's structure and ground state.", "At its size, the gap in r²SCAN is typically 20 to 40% too narrow, by our tests, and can be under half the real one."]}, "run_times": {"this_property": ["r²SCAN single point with band energies, 3 runs (7 atoms, 144 k-points): from 7 s (bands at 1 k-point) to 18 s (bands at 213 k-points) on 4 vCPUs (AMD EPYC), summing to 35 s.", "r²SCAN single point with band energies, 4 runs (7 atoms, 144 k-points): from 6 s (bands at 320 k-points) to 13 s (bands at 253 k-points) on 16 vCPUs (AMD EPYC), summing to 38 s.", "BoltzTraP2, band interpolation and Boltzmann transport (7 atoms, 5 bands, 736 irreducible k-points): 41 s on 4 vCPUs (AMD EPYC).", "Together these used 15 vCPU-minutes."]}}